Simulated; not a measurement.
{"film": "amorphous InGaZnO₄ (cooled at 270 K/ps)", "defect": "an oxygen vacancy", "method": "Plane-wave PAW DFT in VASP 6.6.1, with the potentials In_d, Ga_d_GW, Zn, O and H, at 450 eV, in a periodic amorphous cell of about 72 metal atoms, made self-consistent at the one k-point (¼, ¼, ¼). Each run begins with a rough one in PBEsol, which in a charged cell gives a BRMIX warning, as it starts from neutral atoms. Every run is a single point at a structure that r²SCAN relaxed in our DFT code, in a cell that a learned potential had quenched. A defect's structure is a minimum from a search about one site. It needn't be the lowest there, nor its charge the stable one. The cell has one defect for about 100 O, and a uniform background cancels any charge. Its O are matched to the perfect film's by the least movement, which also names any vacant site, and a distance from the defect is from the nearest of that site and its H. The O K edge is the absorption of X-rays by one O's 1s electron, in the dipole approximation, as the mean of three polarisations. The cell is made self-consistent, without spin, with a whole 1s electron or half of one taken from that O and from the cell, in the meta-GGA r²SCAN or LAK. With that density held, the empty levels are found at four special k-points. A line's energy is its level, plus the cost in total energy of the whole hole in the same functional, plus one constant for each method, which puts crystalline ZnO's highest peak at 537.6 eV, the median of seven published spectra, which span 1.1 eV. Lines are Gaussians, 1 eV wide at half height, and there are no vibrations or excitations of a second electron. Everything is for 528 to 548 eV. The edge is where the cross-section first reaches 0.25 Mb, the mean energy is weighted by it, and a peak is a maximum that stands out by 3% of the highest. An initial-state shift is the depth of r²SCAN's 1s level with no hole, less the mean in the perfect cell. For that, the levels of the half of the atoms that lie furthest from the defect are aligned with the perfect cell's. The O is the hydroxyl's, or at a vacancy the one within 4 Å whose level the vacancy changes most, up or down. It's compared with the O at the same site of the perfect film. A film's spectrum would be the mean over all its O. The initial-state shifts aren't corrected for the charged defect's periodic images or background. In, Ga and Zn count as bonded to O within 2.65, 2.35 and 2.5 Å, and to H within 2.45, 2.2 and 2.25, and H to O within 1.3.", "film's_making": "The film is modelled by 8 cubic, periodic and stoichiometric cells of 168 atoms, with no surface and no hydrogen of their own. A learned potential cooled each from a melt, at 270 K/ps from 1,900 to 700 K, at no pressure. r²SCAN relaxed the cells to zero pressure, though a cube keeps a shear stress of about 1 GPa, and aged them: it put a vacancy (neutral, and +2) or a proton at each O, or a hydride beside each metal atom, relaxed, undid that and relaxed again, and kept any form that was over 0.04 eV lower with no O–O or metal–metal bond. A wider search can still find lower ones. A sputtered or ALD film isn't made so, and its structure may differ.", "known_errors": "At three sites in r²SCAN with a whole hole, a 3×3×3 mesh in place of the four k-points changed the cross-section by 1% on average, and moved the edge and peaks by at most 0.1 eV, though a faint peak can come or go. No larger cell was tried, and no second code has repeated a spectrum.", "lab_check": "Six measured peaks of crystalline β-Ga₂O₃, In₂O₃ and Mg(OH)₂ were compared with our nearest ones. On the scale that we had fixed beforehand, from the highest peaks of ZnO and MgO, r²SCAN's with a whole hole were 1.0 eV off on average, or 30% of the peaks' spacing, which misses our bar of 15%. That matched different peaks of MgO, so after seeing the spectra we set the scale here on ZnO alone. On it the miss is 0.5 eV (15%) with a whole hole in either functional, which is no fresh test. Half a hole does as well on the oxides, but gives no separate first peak in the hydroxide. The heights weren't checked, and we found no measured spectrum of a film like these or of a defect.", "series": "O K edges: oxygen vacancies in amorphous InGaZnO₄ (cooled at 270 K/ps)", "cell": {"name": "cell 5, site 145", "atoms_with_no_defect": "In24 Ga24 Zn24 O96", "side_Å": 12.91, "film's_density_g/cm³": 5.75}, "charge": "+2", "metals_about_the_vacant_site_in_the_perfect_film": "In2Ga", "atoms_within_4_Å_of_the_defect_or_described_below,_by_their_numbers_in_this_cell,_xyz_in_Å": "the vacant site: 0.00 0.00 0.00; O 147: 1.41 -1.98 0.59; In 19: 1.60 -1.38 -1.43; O 108: 0.50 2.10 -1.49; In 10: -2.31 -0.36 -1.23; O 133: -1.53 -2.19 -0.67; Zn 52: -0.56 -2.58 0.96; In 6: 1.56 -0.74 2.35; O 127: 0.23 1.02 2.72; Ga 29: 0.25 2.60 1.75; Ga 36: -0.05 1.27 -2.95; O 121: -1.29 -0.12 -2.98; O 165: -0.22 -1.69 2.78; O 93: -2.56 1.68 -1.19; O 142: 1.40 0.01 -3.11; O 155: -1.19 3.11 0.82; O 87: 3.29 -0.11 -1.12; O 104: 1.85 2.92 0.92; O 126: 3.21 0.35 1.84; In 22: 3.41 1.61 0.14; O 156: 0.57 -2.61 -2.68; Ga 42: -2.89 2.46 0.42; Zn 70: -1.25 -0.18 3.60", "O": "atom 127", "is": "the most changed O within 4 Å", "neighbours_(and_how_many_O_each_metal_has)": "Ga at 1.85 Å (4 O), Ga at 1.95 Å (5 O), Zn at 2.10 Å (4 O), In at 2.24 Å (5 O)", "from_the_defect_Å": 2.92, "in_the_perfect_film": "Ga at 1.87 Å (4 O), Zn at 2.06 Å (4 O), Ga at 2.18 Å (5 O), In at 2.23 Å (5 O)", "moved_from_there_Å": 0.09, "initial-state_shift_in_r²SCAN_eV": 1.3, "of_which_the_change_from_the_perfect_film_eV": 0.64, "absorption_in_the_perfect_film": {"cross-section_in_Mb_at_every_0.5_eV_from_528_eV": {"r²SCAN, whole hole": "0.00 0.00 0.00 0.00 0.00 0.00 0.01 0.03 0.13 0.34 0.61 0.96 1.24 1.27 1.19 1.04 0.85 0.68 0.58 0.63 0.74 0.75 0.74 0.76 0.69 0.57 0.47 0.44 0.40 0.35 0.31 0.29 0.29 0.29 0.29 0.28 0.28 0.29 0.31 0.34 0.35", "r²SCAN, half a hole": "0.00 0.00 0.00 0.00 0.00 0.00 0.02 0.08 0.18 0.31 0.48 0.74 1.06 1.25 1.33 1.26 1.06 0.83 0.77 0.84 0.89 0.89 0.96 1.03 0.94 0.78 0.68 0.58 0.49 0.43 0.37 0.37 0.38 0.37 0.35 0.33 0.33 0.35 0.36 0.37 0.41", "LAK, whole hole": "0.00 0.00 0.00 0.00 0.00 0.00 0.01 0.04 0.16 0.39 0.67 0.98 1.16 1.16 1.15 1.00 0.82 0.65 0.56 0.62 0.72 0.73 0.71 0.72 0.66 0.56 0.46 0.42 0.39 0.33 0.30 0.28 0.27 0.28 0.29 0.28 0.28 0.28 0.31 0.34 0.34"}, "peaks_in_eV_(and_Mb)": {"r²SCAN, whole hole": "534.3 (1.28), 539.4 (0.76)", "r²SCAN, half a hole": "535.0 (1.33), 539.5 (1.03)", "LAK, whole hole": "534.2 (1.17), 538.3 (0.74)"}, "edge_eV": {"r²SCAN, whole hole": 532.31, "r²SCAN, half a hole": 532.27, "LAK, whole hole": 532.21}, "mean_energy_eV": {"r²SCAN, whole hole": 538.29, "r²SCAN, half a hole": 538.61, "LAK, whole hole": 538.25}}, "absorption_with_the_defect": {"cross-section_in_Mb_at_every_0.5_eV_from_528_eV": {"r²SCAN, whole hole": "0.00 0.00 0.00 0.00 0.00 0.00 0.00 0.01 0.05 0.17 0.38 0.61 1.00 1.44 1.51 1.36 1.04 0.75 0.65 0.57 0.51 0.54 0.57 0.57 0.58 0.58 0.54 0.45 0.41 0.45 0.48 0.45 0.43 0.43 0.42 0.42 0.39 0.36 0.34 0.32 0.32", "r²SCAN, half a hole": "0.00 0.00 0.00 0.00 0.00 0.00 0.00 0.02 0.09 0.21 0.30 0.42 0.72 1.18 1.56 1.60 1.29 1.03 0.87 0.75 0.72 0.73 0.71 0.70 0.71 0.74 0.66 0.54 0.54 0.58 0.58 0.53 0.51 0.51 0.53 0.51 0.46 0.42 0.38 0.36 0.37", "LAK, whole hole": "0.00 0.00 0.00 0.00 0.00 0.00 0.00 0.02 0.07 0.22 0.44 0.66 1.06 1.43 1.41 1.23 0.93 0.70 0.61 0.52 0.48 0.52 0.56 0.55 0.56 0.56 0.53 0.45 0.41 0.44 0.47 0.44 0.42 0.41 0.40 0.41 0.38 0.35 0.33 0.31 0.31"}, "peaks_in_eV_(and_Mb)": {"r²SCAN, whole hole": "534.8 (1.53), 540.2 (0.59), 543.0 (0.48)", "r²SCAN, half a hole": "535.3 (1.65), 542.7 (0.59)", "LAK, whole hole": "534.7 (1.47), 540.3 (0.57), 542.9 (0.47)"}, "edge_eV": {"r²SCAN, whole hole": 532.71, "r²SCAN, half a hole": 532.7, "LAK, whole hole": 532.57}, "mean_energy_eV": {"r²SCAN, whole hole": 538.77, "r²SCAN, half a hole": 539.09, "LAK, whole hole": 538.71}}, "change_from_the_perfect_film_eV": {"edge": {"r²SCAN, whole hole": 0.4, "r²SCAN, half a hole": 0.42, "LAK, whole hole": 0.36}, "mean energy": {"r²SCAN, whole hole": 0.47, "r²SCAN, half a hole": 0.48, "LAK, whole hole": 0.46}}, "run_times": ["r²SCAN ground state, with core levels and field gradients, in VASP, 2 runs (167 to 168 atoms): 610 to 696 s each on 16 vCPUs (Intel Xeon).", "r²SCAN single point with a core hole, and its absorption at that density, in VASP, 2 runs (167 to 168 atoms): 2,224 to 2,317 s each on 16 vCPUs (Intel Xeon).", "r²SCAN single point with half a core hole, and its absorption at that density, in VASP, 2 runs (167 to 168 atoms): 2,200 to 2,980 s each on 16 vCPUs (AMD EPYC).", "LAK single point with a core hole, and its absorption at that density, in VASP, 2 runs (167 to 168 atoms): 1,617 to 2,108 s each on 16 vCPUs (Intel Xeon).", "LAK ground state, with core levels and field gradients, in VASP, 2 runs (167 to 168 atoms): 666 to 914 s each on 16 vCPUs (AMD EPYC, Intel Xeon)."]}